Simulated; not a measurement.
{"formula": "Rb6AlSb3", "space_group": "P2_1/m", "property": "refractive index and optical absorption", "method": {"name": "r²SCAN+rVV10 by independent particles, moved to HSE06's gap, without excitons, local fields, phonons or spin–orbit coupling", "program": "dft", "known_error": "In our tests on 54 crystals with direct gaps over 1.2 eV, it missed the refractive index measured below the gap by 3% on average, while Abbe numbers were about a quarter too high, and absorption near the edge was often only half the measured."}, "notes": ["If p, d or f levels of Sb form a band edge, spin–orbit coupling mixes them, which can brighten a weak or forbidden transition, though not one that parity forbids, and can shrink the spread between polarisations.", "The remaining notes are on the crystal's structure and ground state.", "Without spin–orbit coupling, a narrow gap in r²SCAN+rVV10 of a compound of Sb, Te, Hg or Tl can be too wide as well as too narrow."], "caution": "Some of these results are doubtful; see the notes after them.", "structure": {"cell": {"a": 10.561, "b": 6.207, "c": 12.325, "beta": 100.74}, "sites": [["Rb", "2e", 0.0408, 0.25, 0.0765], ["Rb", "2e", 0.0518, 0.25, 0.4517], ["Rb", "2e", 0.3669, 0.25, 0.9799], ["Rb", "2e", 0.3802, 0.25, 0.328], ["Rb", "2e", 0.4049, 0.25, 0.6334], ["Rb", "2e", 0.7467, 0.25, 0.216], ["Al", "2e", 0.8232, 0.25, 0.7196], ["Sb", "2e", 0.0737, 0.25, 0.7711], ["Sb", "2e", 0.6796, 0.25, 0.8765], ["Sb", "2e", 0.7114, 0.25, 0.5117]], "relaxed_in": "r²SCAN+rVV10", "starting_structure": "a measured one from the Crystallography Open Database"}, "values": {"refractive_index_at_long_wavelengths": 2.6, "electronic_permittivity": 6.76, "refractive_index_at_589_nm": 2.79, "refractive_index_at_589_nm_by_polarisation": {"nearly perpendicular to the ab plane": 2.6, "along b": 2.76, "at 7° from a": 3.04}, "birefringence_at_long_wavelengths": 0.408, "birefringence_at_589_nm": 0.44, "abbe_number": null, "onset_of_direct_absorption_at_1_per_μm_eV": 1.36, "onset_above_band_gap_eV": 0.43, "onset_of_direct_absorption_at_10_per_μm_eV": 1.78, "direct_absorption_at_589_nm_per_μm": 14, "efficiency_of_an_ideal_solar_cell_0.5_μm_thick_by_direct_absorption_percent": 21.0}, "ground_state": {"method": "r²SCAN+rVV10", "program": "dft", "energy_above_hull_meV_per_atom": 0, "magnetic_order": "none"}, "notes_on_the_results": {"notes": ["Every transition is moved up by 0.21 eV, which makes the least direct gap 1.05 eV, as in HSE06. The band gap in HSE06 is 0.93 eV, and without phonons nothing is absorbed between the two.", "The transition across r²SCAN+rVV10's least direct gap, at Γ, is forbidden or nearly so: its Kane energy 2|p|²/m is under 0.01 eV. The first transition at that point whose mean Kane energy is 1 eV or more lies 0.32 eV higher.", "Direct absorption that is under 1 per μm, but can still matter in a thick piece, begins at the least direct gap of 1.05 eV.", "Some polarisation reaches 1 per μm at 1.20 eV, and at 1.71 eV all of them do, a spread of 0.51 eV. The first polarisation lies at 25° from a and the last along b, 90° apart.", "Up to 8 eV, the mean ε₂, smoothed, has peaks of 4.4 at 2.0 eV, 6.1 at 2.6 eV and 9.9 at 3.8 eV.", "Light of 589 nm lies above the direct gap, so the index there is the real part of a complex one, which we haven't tested and which can change fast with the wavelength. The mean index doesn't rise from 656 nm to 486, where it is 3.13 and 3.02, so it has no Abbe number.", "Sunlight (AM1.5G) offers 51.8 mA/cm² above the band gap of 0.93 eV, of which a film 500 nm thick on a mirror, with no reflection at its front, absorbs 36.1 by direct transitions. With only the radiative loss of a perfect absorber with that gap, a film's efficiency would be 21.0%.", "Spin–orbit coupling, which is left out, narrows the least direct gap by 0.05 eV, and may move the onsets by as much.", "The onsets share the error of HSE06's gap. In our tests on 27 semiconductors to which it gave under 1 eV, HSE06 missed the measured gap by 0.2 eV on average."]}, "run_times": {"this_property": ["HSE06 single point with band energies (20 atoms, 12 k-points, bands at 6 k-points): 31 s on 32 vCPUs (AMD EPYC).", "r²SCAN+rVV10 single point with independent-particle optics, 2 runs (20 atoms, 50 k-points): 47 s (1 k-point for the optics, 35 empty bands) and 27 min (132 empty bands) on 16 vCPUs.", "Together these used 7.7 vCPU-hours."]}}